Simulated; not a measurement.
{"title": "Selective deposition: binding and first reactions of Ta(NMe₂)₅ [pentakis(dimethylamido)tantalum] on a disordered RuO₂ layer on Ru(0001), with 3.8 OH per nm² (a model of ruthenium's native oxide)", "notation": "A star marks what is bound to the surface. NMe₂ is dimethylamido.", "series": [{"series": "Selective deposition: Ta(NMe₂)₅ [pentakis(dimethylamido)tantalum] on each surface", "what_changes": "the surface"}, {"series": "Selective deposition: each precursor on a disordered RuO₂ layer on Ru(0001), with 3.8 OH per nm² (a model of ruthenium's native oxide)", "what_changes": "the precursor"}], "method": {"slab": "The slab has 3 atomic layers of the metal, of which the lowest is held at the bulk's places, under 16 formula units of RuO₂ that a learned potential cooled from 1400 K. r²SCAN+rVV10 chose the places of three split water molecules, and then relaxed shaken forms and the potential's annealed ones, until 60 further shakes gained under 0.02 eV. For this record DFT relaxed all but the 25 held atoms of the slab's 132 (Ru₉₁H₆O₃₅), in a periodic cell of 13.49 by 13.49 Å at 120° (1.57 nm²) that is 32.5 Å high.", "dft": "Plane-wave PAW DFT, with a cutoff of 540 eV (around which the plane waves fade out), the single k-point (0.25, 0.25), Gaussian smearing of 0.2 eV and a dipole correction. Each gas is one molecule in a box, at the same cutoff. Structures were converged on r²SCAN+rVV10's own forces, to 0.03 eV/Å unless a doubt says otherwise, by our optimiser, in which a learned potential only chooses the next point. Each energy is then a single point with a search for lower electronic states, magnetic ones included. The values in optB88-vdW, rev-vdW-DF2 and RPBE are such single points on r²SCAN+rVV10's structures, and not those methods' own minima or saddles. RPBE has no dispersion term, so can put a state that dispersion binds, as it does a large adsorbed molecule, far too high.", "search_for_poses": "Poses of the whole molecule were proposed by the learned potential PET-MAD-S 1.6.0, the learned potential PET-OMat-S 1.0.0 and another learned potential, from 320 starts and by brief heating. DFT relaxed 7 of the lowest. The bound state is the lowest that stayed whole, of those and of the reactions' own starts, and a lower one may exist.", "search_for_reactions": "The sorts of reaction were chosen by rule, from the molecule's groups and the face's sites. Each was searched with the potential PET-MAD (PET-MAD-S 1.6, learned from r²SCAN without spin), with D3(BJ) added, from many docked starts at a few sites of each kind and from the lowest poses, by climbing from half-made bonds and by driving them. DFT followed the likeliest paths of the likeliest sorts, going by their tops and by how firmly their products are held. A product is its own path's, and a lower one may lie at another site. A saddle has a negative curvature in DFT, and was followed down on both sides. No barrier was searched for between the gas, the bound state and a path's own start. A lower path, or another reaction altogether, may exist.", "warnings": "The optimiser's points go through the program's interface for dynamics, which can warn of a trajectory's energy whenever the search jumps to an unrelated structure. A real change of electronic state at a given structure shows against its single point, and is then listed as a doubt.", "states": "All of these are r²SCAN+rVV10's, unless a key names another method. An atom's number is its place in the cell, and a bonded neighbour is any atom within about 1.3 times the sum of the covalent radii, which at a saddle can be a mere contact. Energies count from the surface before the step, with any arriving gas far away. An imaginary wavenumber is from DFT's curvature along a direction that the optimiser's model gave, so its size is a lower limit. Atoms' moments are Hirshfeld's. Where a molecule has no bound empty level, its LUMO is a state of its box. A d band's centre is taken from 10 eV below the Fermi level to 5 eV above. The dipole is the whole cell's, and is positive where its positive end is on top. Lists of vibrations hold the other atoms still, and so can give a smaller imaginary one. Positions are those of the molecule and the atoms that hold it, with the vacuum along +z."}, "known_errors": ["This method's transition states missed our check against measurements: r²SCAN+rVV10 put 18 of 19, mostly of small molecules on silicon and metals, lower against the gas than experiments do, and was off by 0.38 eV on average (76% of their mean size, or 3.7 decades in a rate at 250 °C), and rev-vdW-DF2 by 0.30 eV (59%). A second check judged r²SCAN+rVV10's mean errors by pass marks that we fixed beforehand. Its measurements are mostly of small molecules, and its desorptions mostly of weakly bound ones, near 200 K. The 55 free-energy barriers to desorption from metals were 22% off, mostly too high, which passes, but is no better than guessing one value for all (rev-vdW-DF2 was 30% off, mostly too low, and misses). Without Au and Ag r²SCAN+rVV10's error is 32%, which would miss. The 31 on bare oxides and graphite were 18% off, which passes (rev-vdW-DF2 was 29% off, and misses). The 20 prefactors of desorption were 1.5 decades off, mostly too high, which only just passes, but is no better than guessing one value for all. The 16 free-energy barriers to a first reaction on metals were 26% off, mostly too low, which misses (rev-vdW-DF2 was 26% off, mostly too low, and misses). The 14 free-energy barriers to a layer's decomposition on metals were 51% off, mostly too high, which misses, and is no better than guessing one value for all (rev-vdW-DF2 was 50% off, and misses). The worst was four times too high, in a perfect layer that left its fragments no free site, and 3 more layers gave no value. The 10 chances that a precursor reacts at a collision were 4.2 decades off, too high in 8, which misses, and is no better than guessing one value for all (rev-vdW-DF2 was 4.0 decades off, too high in 8, and misses). About half of those references are our estimates from the dose that saturates a face, whereas the calculation is for its best site. The 12 chances that H₂ or CH₄ reacts at a collision with a metal were 1.6 decades off, too high in 12, which passes (rev-vdW-DF2 was 1.0 decades off, too high in 10, and passes). The 43 full layers' densities were 27% off, which misses. On metals the outcome was right for 42 of 43 molecules that react on heating, and 18 of 27 that leave whole, which misses. Another 5 of its slowest cases hadn't ended. No rate was checked for a precursor of Mo, Ru or Hf, on a native oxide, or for any precursor on a layer.", "In r²SCAN+rVV10, 39 bound states moved by 0.02 eV on average (1% of the binding), and by 0.2 eV at most. The tops of 34 fastest reactions moved by 0.11 eV (11% of the barrier): four were lower by 0.1 to 0.5 eV, and three were higher, the worst by 0.8 and 1.2 eV. Once a slower reaction's top fell by 0.5 eV, which made it the fastest. Both searches share their potentials and their rules for sites, so they can miss the same path.", "Outside the rates, energies are electronic ones, extrapolated to no smearing, with no zero-point, thermal or entropy terms and no spin–orbit coupling. They hold for this slab and coverage, and the slab's size wasn't varied for this case.", "The face is one ideal slab, without steps, defects or impurities other than any that its description names, and it carries one such molecule in each cell.", "These are calculated steps on ideal slabs, and no forecast of whether or where a film grows, even where the methods agree. A rule that we built on such steps called 22 of 50 published cases of selective deposition rightly (44%), where always saying “no selectivity” gets 25."], "binding": {"value": {"quantity": "adsorption energy, which is negative where it binds. With its sign turned it's the barrier to desorption, if none lies in the way of adsorption", "eV": {"r²SCAN+rVV10": -2.51, "optB88-vdW": -2.47, "rev-vdW-DF2": -2.03, "RPBE": 0.61}, "agreement": "The slab's 3 methods with dispersion agree on the sign, and span 0.48 eV, or 19% of r²SCAN+rVV10's value. RPBE, without dispersion, has the opposite sign to r²SCAN+rVV10."}, "relaxed_poses_above_the_lowest_in_r²SCAN+rVV10_eV": "0.00, 0.00, 0.01, 0.42 (it reacted), 0.66, 0.93, 1.06. These are the relaxations' own energies, before any search for a lower magnetic state.", "held_by": "1 bond between its Ta and the face's O, 1 bond between its N and the face's Ru and 1 hydrogen bond between its N and the face's H", "shortest_distances_Å": {"its Ta to the face's O": 2.1, "its N to the face's Ru": 2.08, "its N to the face's H": 1.73}, "its_most_stretched_bond": "Ta–N, by 19%", "states": {"the surface alone": {"bonded_neighbours_Å": {"O111": "Ru118 1.87, Ru91 1.87", "Ru118": "O110 1.81, O111 1.87, O77 1.90, O113 1.98, O130 2.06"}, "bader_charges_e": {"O111": -0.8, "Ru118": 1.8}, "moments_muB": {"cell": -3.83, "O111": 0.0, "Ru118": -0.09}, "work_function_eV": 5.54, "d_band_centres_from_the_fermi_level_eV": {"Ru118": -1.68}, "cell's_moment_by_method_muB": {"r²SCAN+rVV10": 3.8, "rev-vdW-DF2": 0.0, "optB88-vdW": 0.0, "RPBE": 0.4}, "dipole_e_Å": -0.24}, "the free molecule": {"bonded_neighbours_Å": {"Ta133": "N162 1.98, N171 2.03, N135 2.03, N144 2.04, N153 2.04", "N153": "C152 1.45, C154 1.45, Ta133 2.04"}, "bader_charges_e": {"Ta133": 2.64, "N153": -1.21}, "homo_lumo_gap_eV": {"r²SCAN+rVV10": 3.62}}, "the bound molecule": {"bonded_neighbours_Å": {"O111": "Ru91 1.90, Ru118 2.02, Ta133 2.10", "Ru118": "O110 1.83, O130 1.99, O113 2.00, O111 2.02, O77 2.20, N153 2.08", "Ta133": "N162 2.01, N144 2.01, N135 2.04, N171 2.11, N153 2.43, O111 2.10", "N153": "C154 1.47, C152 1.48, Ru118 2.08, Ta133 2.43"}, "bader_charges_e": {"O111": -1.05, "Ru118": 1.75, "Ta133": 2.72, "N153": -1.08, "sum over the atoms from the gas": 0.55}, "moments_muB": {"cell": -4.36, "O111": -0.03, "Ru118": -0.8, "Ta133": 0.0, "N153": 0.01}, "work_function_eV": 4.35, "dipole_e_Å": 0.8}}, "vibrations": {"method": "r²SCAN+rVV10, harmonic, with imaginary wavenumbers written as negative", "moving_atoms": "C10H31N5OTa", "zero_point_energy_less_the_reactants_eV": 0.12, "wavenumbers_per_cm": [3166, 3153, 3149, 3142, 3137, 3132, 3121, 3112, 3110, 3105, 3066, 3047, 3022, 3019, 3008, 3001, 2995, 2993, 2991, 2985, 2983, 2981, 2976, 2964, 2958, 2954, 2950, 2950, 2943, 2942, 2925, 1512, 1506, 1503, 1502, 1498, 1494, 1491, 1489, 1484, 1481, 1481, 1479, 1476, 1475, 1471, 1468, 1468, 1461, 1460, 1458, 1453, 1451, 1446, 1443, 1438, 1430, 1423, 1420, 1416, 1413, 1269, 1253, 1250, 1245, 1222, 1159, 1155, 1153, 1148, 1147, 1144, 1139, 1138, 1132, 1121, 1102, 1095, 1094, 1091, 1084, 1067, 1058, 1049, 1046, 1045, 1020, 986, 965, 958, 936, 908, 860, 614, 552, 539, 533, 515, 506, 499, 451, 433, 412, 381, 370, 355, 346, 322, 320, 313, 309, 300, 291, 282, 277, 274, 269, 269, 263, 261, 250, 243, 238, 228, 224, 215, 197, 194, 173, 170, 159, 153, 143, 137, 130, 114, 102, 91, 91, 73, 71, 45, 35, 23]}, "positions_Å": "O77 5.19 12.86 12.19; Ru91 2.53 14.40 13.77; O110 7.02 14.68 13.89; O111 3.62 13.37 14.94; O113 4.29 15.34 13.64; Ru118 5.44 13.79 14.17; O130 6.20 11.97 14.38; Ta133 3.79 12.81 16.95; C134 2.54 14.63 19.05; N135 3.08 14.57 17.70; C136 2.82 15.85 17.06; H137 1.48 14.89 19.03; H138 2.64 13.67 19.55; H139 3.06 15.40 19.64; H140 3.20 15.90 16.05; H141 3.28 16.67 17.64; H142 1.74 16.06 17.01; C143 1.61 10.62 17.32; N144 1.96 12.02 17.15; C145 0.71 12.79 17.17; H146 1.01 10.50 18.23; H147 2.49 9.99 17.41; H148 1.01 10.25 16.48; H149 0.88 13.83 16.92; H150 0.24 12.73 18.17; H151 0.00 12.37 16.45; C152 7.03 13.42 16.62; N153 5.75 14.05 16.21; C154 5.89 15.49 16.48; H155 6.97 12.34 16.58; H156 7.26 13.73 17.64; H157 7.85 13.74 15.96; H158 5.78 15.68 17.55; H159 5.15 16.07 15.95; H160 6.88 15.83 16.17; C161 4.37 11.19 19.49; N162 4.65 12.39 18.72; C163 5.45 13.31 19.51; H164 3.81 10.47 18.91; H165 3.78 11.45 20.38; H166 5.29 10.71 19.84; H167 6.46 12.91 19.69; H168 5.54 14.27 19.01; H169 4.98 13.47 20.49; C170 5.43 10.02 16.75; N171 4.45 10.95 16.20; C172 3.70 10.27 15.14; H173 6.04 10.50 17.51; H174 4.93 9.14 17.19; H175 6.10 9.63 15.96; H176 4.35 9.95 14.32; H177 3.21 9.36 15.52; H178 2.93 10.93 14.74"}, "notes_on_the_binding": ["In optB88-vdW the atoms' moments differ much from r²SCAN+rVV10's in the surface alone and the bound molecule.", "In rev-vdW-DF2 the atoms' moments differ much from r²SCAN+rVV10's in the surface alone and the bound molecule.", "In RPBE the atoms' moments differ much from r²SCAN+rVV10's in the surface alone and the bound molecule."], "reactions": [{"sort": "exchange of its NMe₂ with the face's O–H", "equation": "O–H* + Ta(NMe₂)₅ → O–Ta(NMe₂)₄* + HNMe₂", "reacting_bonds": {"where_the_path's_search_began": "at an O atom bonded to two Ru, with the proton of a neighbour, an OH bonded to two Ru", "bonds_to_form": ["H131–N171", "Ta133–O111"], "bonds_to_break": ["O130–H131"], "bonds_free_to_break_or_stay": ["Ta133–N171"]}, "outcome": "One saddle was found on the path. The product has a lower form, which a learned potential found and DFT relaxed, and the way to it wasn't calculated.", "doubts": ["Some of these results are doubtful; see the notes after them."], "values": [{"quantity": "barrier, from the bound molecule to the highest saddle", "eV": {"r²SCAN+rVV10": 0.04, "optB88-vdW": 0.05, "rev-vdW-DF2": 0.04, "RPBE": 0.05}, "agreement": "The slab's 3 methods with dispersion span 0.01 eV, about a value near zero."}, {"quantity": "energy of the highest saddle, from the reactants apart", "eV": {"r²SCAN+rVV10": -2.47, "optB88-vdW": -2.42, "rev-vdW-DF2": -1.98, "RPBE": 0.66}, "agreement": "The slab's 3 methods with dispersion agree on the sign, and span 0.49 eV, or 20% of r²SCAN+rVV10's value. RPBE, without dispersion, has the opposite sign to r²SCAN+rVV10."}, {"quantity": "reaction energy with all the products on the surface, from the reactants apart", "eV": {"r²SCAN+rVV10": -2.83, "optB88-vdW": -2.86, "rev-vdW-DF2": -2.37, "RPBE": 0.15}, "agreement": "The slab's 3 methods with dispersion agree on the sign, and span 0.49 eV, or 17% of r²SCAN+rVV10's value. RPBE, without dispersion, has the opposite sign to r²SCAN+rVV10."}, {"quantity": "reaction energy with the by-product in the gas, from the reactants apart", "eV": {"r²SCAN+rVV10": -2.43, "optB88-vdW": -2.11, "rev-vdW-DF2": -1.74, "RPBE": -0.2}, "agreement": "The slab's 3 methods with dispersion agree on the sign, and span 0.69 eV, or 28% of r²SCAN+rVV10's value. RPBE, without dispersion, has the same sign as r²SCAN+rVV10."}, {"quantity": "the same, with the product in its settled form", "eV": {"r²SCAN+rVV10": -2.76, "optB88-vdW": -2.55, "rev-vdW-DF2": -2.26, "RPBE": -0.09}, "agreement": "The slab's 3 methods with dispersion agree on the sign, and span 0.50 eV, or 18% of r²SCAN+rVV10's value. RPBE, without dispersion, has the same sign as r²SCAN+rVV10."}, {"quantity": "desorption energy of the by-product, which includes the surface's relaxation afterwards, with no barrier searched for", "eV": {"r²SCAN+rVV10": 0.4, "optB88-vdW": 0.74, "rev-vdW-DF2": 0.63, "RPBE": -0.35}, "agreement": "The slab's 3 methods with dispersion agree on the sign, and span 0.34 eV, or 85% of r²SCAN+rVV10's value. RPBE, without dispersion, has the opposite sign to r²SCAN+rVV10."}], "notes": ["In the potential, 1 of the 39 paths that were found reached the product with no saddle.", "In optB88-vdW the atoms' moments differ much from r²SCAN+rVV10's in the surface before the step, the path's start, the saddle, the path's end, the surface after the step and the settled product.", "In rev-vdW-DF2 the atoms' moments differ much from r²SCAN+rVV10's in the surface before the step, the path's start, the saddle, the path's end, the surface after the step and the settled product.", "In RPBE the atoms' moments differ much from r²SCAN+rVV10's in the surface before the step, the path's start, the saddle, the path's end, the surface after the step and the settled product."], "states": [{"state": "the path's start", "is": "a minimum", "energy_eV": -2.51, "lengths_Å": {"H131–N171": 1.73, "Ta133–O111": 2.1, "O130–H131": 1.0, "Ta133–N171": 2.11}, "bonded_neighbours_Å": {"O111": "Ru91 1.90, Ru118 2.02, Ta133 2.10", "O130": "H131 1.00, Ru118 1.99, Ru94 2.10", "H131": "O130 1.00", "Ta133": "N162 2.01, N144 2.01, N135 2.04, N171 2.11, N153 2.44, O111 2.10", "N171": "C170 1.46, C172 1.47, Ta133 2.11"}, "bader_charges_e": {"O111": -1.05, "O130": -1.07, "H131": 0.6, "Ta133": 2.72, "N171": -1.22, "sum over the atoms from the gas": 0.55}, "moments_muB": {"cell": -4.02, "O111": -0.03, "O130": -0.05, "H131": 0.0, "Ta133": 0.0, "N171": 0.0}, "work_function_eV": 4.36, "dipole_e_Å": 0.79, "other_bonds_since_the_reactants": "Ru118–N153 formed"}, {"state": "the saddle", "is": "a saddle", "energy_eV": -2.47, "lengths_Å": {"H131–N171": 1.39, "Ta133–O111": 2.07, "O130–H131": 1.12, "Ta133–N171": 2.19}, "angles_deg": {"O130–H131–N171": 176, "Ta133–N171–H131": 99, "N171–Ta133–O111": 83}, "imaginary_wavenumber_per_cm": 483, "bonded_neighbours_Å": {"O111": "Ru91 1.91, Ru118 2.03, Ta133 2.07", "O130": "H131 1.12, Ru118 1.94, Ru94 2.07", "H131": "O130 1.12", "Ta133": "N162 2.00, N144 2.00, N135 2.02, N171 2.19, N153 2.42, O111 2.07", "N171": "C170 1.47, C172 1.47, Ta133 2.19"}, "bader_charges_e": {"O111": -1.06, "O130": -1.02, "H131": 0.57, "Ta133": 2.73, "N171": -1.21}, "moments_muB": {"cell": -3.66, "O111": -0.02, "O130": -0.06, "H131": 0.0, "Ta133": 0.0, "N171": 0.0}, "work_function_eV": 4.21, "dipole_e_Å": 0.92, "other_bonds_since_the_reactants": "Ru118–N153 formed"}, {"state": "the path's end", "is": "a minimum", "energy_eV": -2.83, "lengths_Å": {"H131–N171": 1.04, "Ta133–O111": 2.03, "O130–H131": 1.73, "Ta133–N171": 2.4}, "bonded_neighbours_Å": {"O111": "Ru91 1.92, Ru118 2.04, Ta133 2.03", "O130": "Ru118 1.87, Ru94 1.98", "H131": "N171 1.04", "Ta133": "N135 1.98, N144 1.98, N162 2.00, N171 2.40, N153 2.42, O111 2.03", "N171": "H131 1.04, C170 1.48, C172 1.49, Ta133 2.40"}, "bader_charges_e": {"O111": -1.07, "O130": -0.88, "H131": 0.45, "Ta133": 2.71, "N171": -1.15}, "moments_muB": {"cell": -2.57, "O111": -0.01, "O130": 0.0, "H131": 0.0, "Ta133": 0.0, "N171": 0.0}, "work_function_eV": 3.73, "dipole_e_Å": 1.35, "other_bonds_since_the_reactants": "Ru118–N153 formed"}, {"state": "the surface after the step", "is": "a minimum", "lengths_Å": {"Ta133–O111": 2.02}, "bonded_neighbours_Å": {"O111": "Ta133 2.02, Ru91 2.02, Ru118 2.04", "O130": "Ru118 1.88, Ru94 1.96", "Ta133": "N135 1.94, N144 1.95, N162 2.01, N153 2.22, O111 2.02"}, "bader_charges_e": {"O111": -1.12, "O130": -0.85, "Ta133": 2.64}, "moments_muB": {"cell": -6.49, "O111": -0.14, "O130": 0.01, "Ta133": -0.02}, "work_function_eV": 3.9, "cell's_moment_by_method_muB": {"r²SCAN+rVV10": 6.5, "rev-vdW-DF2": 2.1, "optB88-vdW": 2.1, "RPBE": 2.2}, "dipole_e_Å": 1.19, "other_bonds_since_the_reactants": "Ru118–N153 formed"}, {"state": "the leaving gas", "is": "a molecule of C₂H₇N", "lengths_Å": {"H131–N171": 1.01}, "bonded_neighbours_Å": {"H131": "N171 1.01", "N171": "H131 1.01, C172 1.45, C170 1.45"}, "bader_charges_e": {"H131": 0.34, "N171": -1.03}, "homo_lumo_gap_eV": {"r²SCAN+rVV10": 5.15}}, {"state": "the settled product", "bonded_neighbours_Å": {"O111": "Ru91 1.94, Ru118 2.01, Ta133 2.13", "O130": "Ru118 2.00, Ru94 2.15, Ta133 2.04", "Ta133": "N162 1.99, N135 2.01, N144 2.06, N153 2.26, O130 2.04, O111 2.13"}, "bader_charges_e": {"O111": -1.04, "O130": -1.06, "Ta133": 2.73}, "moments_muB": {"cell": -4.99, "O111": -0.04, "O130": -0.06, "Ta133": 0.0}, "work_function_eV": 4.33, "dipole_e_Å": 0.82}], "vibrations_at_its_top": {"method": "r²SCAN+rVV10, harmonic, with imaginary wavenumbers written as negative", "moving_atoms": "C10H31N5O2Ta", "zero_point_energy_less_the_reactants_eV": 0.04, "wavenumbers_per_cm": [3162, 3152, 3146, 3145, 3139, 3129, 3127, 3116, 3108, 3105, 3067, 3063, 3047, 3024, 3012, 3009, 3003, 3002, 3000, 2998, 2995, 2992, 2988, 2966, 2963, 2960, 2960, 2955, 2954, 2947, 1531, 1515, 1506, 1504, 1502, 1500, 1495, 1493, 1488, 1484, 1481, 1480, 1479, 1477, 1475, 1472, 1469, 1468, 1463, 1462, 1458, 1455, 1451, 1448, 1446, 1439, 1430, 1425, 1421, 1418, 1415, 1277, 1272, 1257, 1255, 1242, 1223, 1158, 1156, 1155, 1150, 1148, 1145, 1136, 1133, 1127, 1123, 1096, 1096, 1094, 1091, 1086, 1067, 1055, 1049, 1041, 1021, 990, 967, 962, 936, 909, 841, 623, 556, 544, 542, 539, 517, 504, 481, 454, 428, 423, 418, 387, 373, 355, 345, 331, 324, 320, 315, 301, 292, 289, 278, 274, 266, 264, 261, 257, 251, 242, 234, 218, 217, 210, 195, 188, 176, 157, 153, 144, 138, 133, 129, 124, 104, 97, 85, 74, 74, 46, 38, 28, -452]}, "positions_Å": {"the saddle": "Ru91 9.28 2.71 13.76; Ru94 13.22 -0.25 12.38; O111 10.37 1.73 14.98; Ru118 12.20 2.10 14.17; O130 12.83 0.27 14.35; H131 12.17 -0.19 15.12; Ta133 10.57 1.14 16.96; C134 9.41 2.98 19.07; N135 9.87 2.89 17.69; C136 9.55 4.14 17.03; H137 8.34 3.22 19.10; H138 9.56 2.04 19.60; H139 9.95 3.78 19.60; H140 9.93 4.18 16.01; H141 9.98 4.99 17.58; H142 8.46 4.30 16.97; C143 8.43 -1.10 17.31; N144 8.76 0.31 17.17; C145 7.50 1.06 17.22; H146 7.86 -1.26 18.24; H147 9.33 -1.72 17.36; H148 7.82 -1.45 16.48; H149 7.65 2.11 16.98; H150 7.05 0.98 18.22; H151 6.79 0.64 16.50; C152 13.84 1.68 16.56; N153 12.55 2.31 16.21; C154 12.68 3.75 16.50; H155 13.78 0.60 16.50; H156 14.11 1.97 17.58; H157 14.64 2.03 15.89; H158 12.62 3.93 17.58; H159 11.90 4.33 16.01; H160 13.65 4.12 16.14; C161 11.12 -0.52 19.47; N162 11.44 0.67 18.70; C163 12.32 1.53 19.46; H164 10.50 -1.20 18.91; H165 10.59 -0.24 20.39; H166 12.04 -1.05 19.77; H167 13.31 1.08 19.60; H168 12.45 2.50 18.97; H169 11.90 1.71 20.46; C170 12.16 -1.72 16.65; N171 11.27 -0.72 16.05; C172 10.45 -1.39 15.02; H173 12.80 -1.26 17.40; H174 11.58 -2.52 17.14; H175 12.79 -2.20 15.89; H176 11.08 -1.84 14.25; H177 9.85 -2.20 15.45; H178 9.78 -0.66 14.56", "the surface after the step": "Ru91 9.26 2.88 13.93; Ru94 13.24 -0.27 12.43; O111 10.34 1.30 14.56; Ru118 12.19 1.99 14.07; O130 12.89 0.26 14.28; Ta133 10.52 0.84 16.51; C134 7.60 0.53 17.25; N135 8.76 1.40 17.12; C136 8.41 2.79 17.39; H137 6.82 0.85 16.56; H138 7.86 -0.50 17.01; H139 7.22 0.57 18.28; H140 9.29 3.44 17.33; H141 7.99 2.89 18.39; H142 7.68 3.16 16.66; C143 10.61 -1.60 14.74; N144 10.36 -1.06 16.06; C145 10.13 -2.13 17.02; H146 11.56 -2.14 14.70; H147 10.61 -0.83 13.98; H148 9.84 -2.37 14.52; H149 9.96 -1.74 18.02; H150 10.98 -2.82 17.04; H151 9.25 -2.71 16.70; C152 13.51 1.94 16.68; N153 12.18 2.25 16.13; C154 11.83 3.63 16.53; H155 13.81 0.93 16.39; H156 13.49 2.02 17.77; H157 14.25 2.64 16.28; H158 11.78 3.70 17.62; H159 10.89 3.94 16.09; H160 12.59 4.33 16.16; C161 12.44 -0.43 18.51; N162 11.28 0.44 18.33; C163 10.82 0.94 19.61; H164 12.79 -0.82 17.55; H165 12.17 -1.28 19.15; H166 13.27 0.10 18.99; H167 11.59 1.54 20.11; H168 9.93 1.55 19.49; H169 10.57 0.10 20.29"}, "notes_on_the_results": {"doubts": ["The single point of the saddle has a force of 0.17 eV/Å, where the run that made its structure had 0.01.", "The program warned of the electronic state or energy of the surface after the step (lower energy magnetic state)."]}}, {"sort": "scission of one of its C–H bonds", "equation": "Ta(NMe₂)₅ → C₁₀H₂₉N₅Ta* + H*, by C–H scission", "reacting_bonds": {"where_the_path's_search_began": "at a C bonded to three H and one N, over one Ru atom", "bonds_to_break": ["C172–H178"], "pairs_that_the_search_drew_together": ["H178–Ru76", "C172–Ru76"]}, "outcome": "One saddle was found on the path.", "doubts": ["Some of these results are doubtful; see the notes after them."], "values": [{"quantity": "barrier, from the bound molecule to the highest saddle", "eV": {"r²SCAN+rVV10": 0.73, "optB88-vdW": 1.04, "rev-vdW-DF2": 1.08, "RPBE": 1.11}, "agreement": "The slab's 3 methods with dispersion span 0.35 eV, or 48% of r²SCAN+rVV10's value."}, {"quantity": "energy of the highest saddle, from the reactants apart", "eV": {"r²SCAN+rVV10": -1.78, "optB88-vdW": -1.43, "rev-vdW-DF2": -0.94, "RPBE": 1.72}, "agreement": "The slab's 3 methods with dispersion agree on the sign, and span 0.84 eV, or 47% of r²SCAN+rVV10's value. RPBE, without dispersion, has the opposite sign to r²SCAN+rVV10."}, {"quantity": "reaction energy with all the products on the surface, from the reactants apart", "eV": {"r²SCAN+rVV10": -1.88, "optB88-vdW": -1.57, "rev-vdW-DF2": -1.06, "RPBE": 1.42}, "agreement": "The slab's 3 methods with dispersion agree on the sign, and span 0.82 eV, or 44% of r²SCAN+rVV10's value. RPBE, without dispersion, has the opposite sign to r²SCAN+rVV10."}], "notes": ["In optB88-vdW the atoms' moments differ much from r²SCAN+rVV10's in the surface before the step, the path's start, the saddle and the path's end.", "In rev-vdW-DF2 the atoms' moments differ much from r²SCAN+rVV10's in the surface before the step, the path's start, the saddle and the path's end.", "In RPBE the atoms' moments differ much from r²SCAN+rVV10's in the surface before the step, the path's start, the saddle and the path's end."], "states": [{"state": "the saddle", "is": "a saddle", "energy_eV": -1.78, "lengths_Å": {"C172–H178": 1.64, "H178–Ru76": 1.71, "C172–Ru76": 3.12}, "imaginary_wavenumber_per_cm": 421, "bonded_neighbours_Å": {"Ru76": "H178 1.71, O122 1.91, O101 1.97, O104 2.02, O95 2.12, Ru65 2.69", "C172": "H177 1.08, H176 1.09, N171 1.32", "H178": "Ru76 1.71"}, "bader_charges_e": {"Ru76": 1.2, "C172": 0.61, "H178": -0.08, "sum over the atoms from the gas": 0.86}, "moments_muB": {"cell": -7.88, "Ru76": -0.68, "C172": -0.01, "H178": 0.0}, "work_function_eV": 4.03, "dipole_e_Å": 1.07, "other_bonds_since_the_reactants": "O111–Ta133 and Ru118–N153 formed, and Ta133–N171 parted"}, {"state": "the path's end", "is": "a minimum", "energy_eV": -1.88, "lengths_Å": {"C172–H178": 2.21, "H178–Ru76": 1.61, "C172–Ru76": 3.53}, "bonded_neighbours_Å": {"Ru76": "H178 1.61, O122 1.92, O101 1.97, O104 2.01, O95 2.12, Ru65 2.66", "C172": "H177 1.08, H176 1.09, N171 1.28", "H178": "Ru76 1.61"}, "bader_charges_e": {"Ru76": 1.2, "C172": 0.71, "H178": -0.1, "sum over the atoms from the gas": 0.95}, "moments_muB": {"cell": -7.89, "Ru76": -0.6, "C172": 0.0, "H178": 0.0}, "work_function_eV": 3.87, "dipole_e_Å": 1.22, "other_bonds_since_the_reactants": "O111–Ta133 and Ru118–N153 formed, and Ta133–N171 parted"}], "notes_on_the_results": {"doubts": ["By the path's start, O111–Ta133 and Ru118–N153 formed, and Ta133–N153 parted too. The energies include that.", "By the path's end, Ta133–N171 parted too. The energies include that."]}}], "other_sorts_that_were_searched": [{"sort": "scission of its Ta–NMe₂ bond", "equation": "Ta(NMe₂)₅ → Ta(NMe₂)₄* + NMe₂*", "outcome": "The potential ranked it behind those above, so DFT didn't follow it."}], "rates": {"about": "Rates are by transition-state theory, from each named method's energies on r²SCAN+rVV10's structures, with a value for each temperature. The spread is the range of the methods' logarithms. rev-vdW-DF2 and optB88-vdW are close kin, so their agreement shows little. Gases are ideal, with their translation, rigid rotation, symmetry number and spin. Calculated vibrations are r²SCAN+rVV10's harmonic ones, of the whole molecule and of the surface's light atoms that it engages. A small imaginary one counts as real, and any under 50 cm⁻¹ is raised to that. Estimated vibrations come from a rule of ours, which turns a gas's rigid motions into soft vibrations and is fitted to calculated ones, so their prefactors are only typical ones. On 919 calculated states, most of them outside that fit, it misses the free energy's thermal part by 12% on average (about 13-fold in a rate at 280 °C), and by far more with bulky ligands, so it's shifted to match a like calculated state where there is one. Every site is taken to cover 0.2 nm², to match the calculated one, to ignore its neighbours and to trap each molecule that strikes it while it's empty. Desorption follows from that by detailed balance. “At once” marks a constant over kT/h, about 10¹³ s⁻¹, where this theory fails and no spread is given. A reaction's rate is how fast an unreacted site is converted for good, if that were its only reaction. A product can fall back until its by-product leaves, or until a further step uses it up, which is assumed to take a second. Only the time that a site spends unreacted is counted, so a rate can exceed that step's. The rate includes the wait for a molecule, so it can't exceed the collisions, and methods that all reach that limit may still differ on the barrier. Tunnelling, other conformers and a weakly bound molecule's free gliding are left out, so the spread isn't the whole error. These are single steps on an ideal face, and not rates of growth.", "celsius": [150, 250, 350, 450], "gas_pressure_Pa": 10, "log10_collisions_with_a_site_per_second": [4.1, 4.1, 4.0, 4.0], "the_whole_molecule": {"vibrations": "calculated", "entropy_of_adsorption_J_per_mol_K_at_250_C_and_1_bar": -258, "desorption": {"log10_prefactor_per_second_at_250_C": 21.3, "arrhenius_activation_energy_eV_at_250_C": {"r²SCAN+rVV10": 2.37, "rev-vdW-DF2": 1.88, "optB88-vdW": 2.33}, "log10_rate_constant_per_second": {"r²SCAN+rVV10": [-6.9, -1.5, 2.2, 4.8], "rev-vdW-DF2": [-1.1, 3.2, 6.1, 8.2], "optB88-vdW": [-6.4, -1.1, 2.5, 5.1], "spread": [5.8, 4.7, 3.9, 3.4]}}, "log10_share_of_sites_taken_if_it_did_not_react": {"r²SCAN+rVV10": [0.0, 0.0, 0.0, -0.8], "rev-vdW-DF2": [0.0, -0.1, -2.1, -4.2], "optB88-vdW": [0.0, 0.0, 0.0, -1.1], "spread": [0.0, 0.1, 2.1, 3.4]}}, "reactions": [{"equation": "O–H* + Ta(NMe₂)₅ → O–Ta(NMe₂)₄* + HNMe₂", "vibrations": "calculated", "over_its_transition_state_from_the_bound_molecule": {"log10_rate_constant_per_second": {"r²SCAN+rVV10": ["at once", "at once", "at once", "at once"], "rev-vdW-DF2": ["at once", "at once", "at once", "at once"], "optB88-vdW": ["at once", "at once", "at once", 13.2]}}, "log10_reverse_rate_constant_per_second": {"r²SCAN+rVV10": [10.1, 10.6, 10.9, 11.2], "rev-vdW-DF2": [9.8, 10.4, 10.7, 11.0], "optB88-vdW": [9.2, 9.9, 10.3, 10.7], "spread": [0.9, 0.7, 0.6, 0.5]}, "desorption_of_its_by_product": {"log10_rate_constant_per_second": {"r²SCAN+rVV10": ["at once", "at once", "at once", "at once"], "rev-vdW-DF2": [12.7, "at once", "at once", "at once"], "optB88-vdW": [11.3, 12.6, "at once", "at once"]}}, "log10_chance_that_a_colliding_molecule_reacts_before_it_leaves": {"r²SCAN+rVV10": [0.0, 0.0, 0.0, 0.0], "rev-vdW-DF2": [0.0, 0.0, 0.0, 0.0], "optB88-vdW": [0.0, 0.0, 0.0, 0.0], "spread": [0.0, 0.0, 0.0, 0.0]}, "log10_rate_per_site_per_second_if_it_were_the_only_reaction": {"r²SCAN+rVV10": [4.1, 4.1, 4.0, 4.0], "rev-vdW-DF2": [4.1, 4.1, 4.0, 4.0], "optB88-vdW": [4.1, 4.1, 4.0, 4.0], "spread": [0.0, 0.0, 0.0, 0.0]}}, {"equation": "Ta(NMe₂)₅ → C₁₀H₂₉N₅Ta* + H*, by C–H scission", "note": "By r²SCAN+rVV10 at 150 °C its product mostly falls back, so its rate rests on the assumed further step, and would be higher if that is quicker.", "vibrations": "calculated and estimated", "over_its_transition_state_from_the_bound_molecule": {"log10_prefactor_per_second_at_250_C": 13.1, "log10_rate_constant_per_second": {"r²SCAN+rVV10": [5.2, 6.7, 7.7, 8.4], "rev-vdW-DF2": [0.9, 3.3, 4.8, 6.0], "optB88-vdW": [1.4, 3.7, 5.2, 6.3], "spread": [4.3, 3.4, 2.9, 2.4]}}, "log10_rate_per_site_per_second_if_it_were_the_only_reaction": {"r²SCAN+rVV10": [-6.4, -5.2, -4.4, -4.6], "rev-vdW-DF2": [-10.3, -8.4, -9.1, -10.2], "optB88-vdW": [-9.6, -7.7, -6.5, -6.7], "spread": [3.9, 3.2, 4.7, 5.6]}}]}, "notes_on_the_results": {"doubts": ["This is one patch of 1.6 nm², whose sites differ from each other and from other patches', and it has many forms of much the same energy. Its thickness and oxygen content were set, and not calculated. In r²SCAN+rVV10 some of its Ru have weak moments, which weren't checked against a measurement."]}, "run_times": ["placing of the adsorbate's starts, by geometry alone: 12 s on 4 vCPUs (Intel Xeon).", "relaxations with a learned potential, and not DFT, 2 runs (178 atoms): 2 to 75 s each on one shared H100.", "anneals by molecular dynamics, and relaxations with a learned potential, and not DFT, 3 runs (168 to 178 atoms): 35 to 66 s each on one shared H100.", "search for poses with the learned potential PET-MAD-S 1.6.0 and D3 (178 atoms): 3,660 s on 16 vCPUs (AMD EPYC).", "search for poses with the learned potential PET-OMat-S 1.0.0 and D3 (178 atoms): 1,621 s on 16 vCPUs (AMD EPYC).", "a run of the DFT code that needed more memory, 78 runs (132 to 178 atoms): 941 to 9,823 s each on 16 vCPUs (AMD EPYC, Intel Xeon).", "r²SCAN+rVV10 relaxation, with the learned potential PET-MAD choosing the steps, 8 runs (132 to 178 atoms): 566 to 5,341 s each on 32 vCPUs (AMD EPYC, Intel Xeon).", "r²SCAN+rVV10 single point, with a search for lower electronic states, 14 runs (132 to 178 atoms): 1,099 to 5,390 s each on 16 vCPUs (AMD EPYC, Intel Xeon).", "r²SCAN+rVV10 relaxation of a molecule in the DFT code, with the learned potential PET-MAD choosing the steps (46 atoms): 51 s on 16 vCPUs (AMD EPYC).", "r²SCAN+rVV10 single point of a molecule in the DFT code, with a search for lower electronic states (46 atoms): 72 s on 16 vCPUs (Intel Xeon).", "r²SCAN+rVV10 relaxation, with the learned potential PET-MAD choosing the steps, 6 runs (178 atoms): 104 to 202 s each on one H100.", "search for the step's paths with the learned potential PET-MAD and D3(BJ), 3 runs (178 atoms): 4,436 to 6,779 s each on 32 vCPUs (AMD EPYC, Intel Xeon).", "r²SCAN+rVV10 search for saddles and their ends in the DFT code, with the learned potential PET-MAD choosing the steps, 4 runs (178 atoms): 6,894 to 35,263 s each on 32 vCPUs (AMD EPYC, Intel Xeon).", "r²SCAN+rVV10 relaxation of a molecule in the DFT code, with the learned potential PET-MAD choosing the steps (10 atoms): 44 s on 8 vCPUs (Intel Xeon).", "r²SCAN+rVV10 single point of a molecule in the DFT code, with a search for lower electronic states (10 atoms): 63 s on 8 vCPUs (Intel Xeon).", "rev-vdW-DF2 single point, with a search for lower electronic states, 3 runs (132 to 178 atoms): 580 to 1,214 s each on 16 vCPUs (AMD EPYC).", "optB88-vdW single point, with a search for lower electronic states, 3 runs (132 to 178 atoms): 881 to 2,681 s each on 16 vCPUs (AMD EPYC, Intel Xeon).", "RPBE single point, with a search for lower electronic states, 3 runs (132 to 178 atoms): 1,178 to 1,546 s each on 16 vCPUs (AMD EPYC, Intel Xeon).", "rev-vdW-DF2 single point of a molecule in the DFT code, with a search for lower electronic states (46 atoms): 85 s on 16 vCPUs (Intel Xeon).", "optB88-vdW single point of a molecule in the DFT code, with a search for lower electronic states (46 atoms): 144 s on 16 vCPUs (Intel Xeon).", "RPBE single point of a molecule in the DFT code, with a search for lower electronic states (46 atoms): 25 s on 16 vCPUs (AMD EPYC).", "rev-vdW-DF2 single point of a molecule in the DFT code, with a search for lower electronic states (10 atoms): 46 s on 8 vCPUs (Intel Xeon).", "optB88-vdW single point of a molecule in the DFT code, with a search for lower electronic states (10 atoms): 45 s on 8 vCPUs (Intel Xeon).", "RPBE single point of a molecule in the DFT code, with a search for lower electronic states (10 atoms): 28 s on 8 vCPUs (Intel Xeon).", "rev-vdW-DF2 single points on 4 structures in the DFT code, with a search for lower electronic states (178 atoms): 4,883 s on 16 vCPUs (AMD EPYC).", "optB88-vdW single points on 4 structures in the DFT code, with a search for lower electronic states (178 atoms): 6,640 s on 16 vCPUs (Intel Xeon).", "RPBE single points on 4 structures in the DFT code, with a search for lower electronic states (178 atoms): 5,140 s on 16 vCPUs (AMD EPYC).", "rev-vdW-DF2 single points on 3 structures in the DFT code, with a search for lower electronic states (178 atoms): 3,901 s on 16 vCPUs (Intel Xeon).", "optB88-vdW single points on 3 structures in the DFT code, with a search for lower electronic states (178 atoms): 2,368 s on 16 vCPUs (AMD EPYC).", "RPBE single points on 3 structures in the DFT code, with a search for lower electronic states (178 atoms): 2,716 s on 16 vCPUs (AMD EPYC).", "r²SCAN+rVV10 force constants by finite differences in the DFT code, 66 runs (132 to 178 atoms): 1,346 to 10,613 s each on 32 vCPUs (AMD EPYC, Intel Xeon).", "r²SCAN+rVV10 force constants by finite differences in the DFT code, 2 runs (46 atoms): 1,076 to 1,188 s each on 16 vCPUs (AMD EPYC).", "r²SCAN+rVV10 force constants by finite differences in the DFT code (10 atoms): 611 s on 8 vCPUs (Intel Xeon)."]}